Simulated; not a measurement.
{"material": "amorphous SiO₂/largely crystalline HfO₂ with an oxide layer of Hg", "family": "dipole layers between amorphous silica and largely crystalline hafnia", "design": {"dopant": "Hg", "codopant": null, "share": 50}, "added_cations_1e14_per_cm2": {"Hg": 7.26}, "method": "Learned potentials made this structure. NEP89 quenched the two films, and PET-MAD relaxed them, and then, with every mass set to 25 u, melted the middle of the stack at 5000 K, held it at 3200 K for 4.5 ps, cooled it to 1400 K in 9 ps and then to 100 K, and relaxed it. r²SCAN at 500 eV (PAW, Γ point, dipole correction) then relaxed it for up to 12 steps, towards 0.12 eV/Å. Atoms tagged 0 stayed where the potentials put them, and those tagged 2 moved as one body. The undoped stacks' and crystalline oxides' values were calculated beforehand in the DFT code, with the same PAW files. A threshold shift is the vacuum step of a blank, which is the same stack with a layer of HfO₂, less this stack's.", "check_against_measurements": "This method missed its check: for six elements, differences between mean shifts were 0.32 V off, where 0.25 was allowed and predicting no change gives 0.44. That supports a large change's direction, and not its size. The other quantities are unchecked. No measured shift was compared for Hg.", "limits": "There is no silicon channel, gate metal or fixed charge, and the layer was put at the interface by hand. The potentials have no explicit long-range electrostatics. PET-MAD's energies favour large dipoles more than r²SCAN's do, so it probably exaggerates differences between layers. The slab's free faces can set its gap. The melt's height is fixed by an assumed volume for each oxide, which the added thickness mostly repeats.", "note": "This is one small glass. Its step scatters from glass to glass by 0.6 to 1.2 V, depending on the layer, so only the mean of many is a prediction. A state's shares are as the DFT code divides it among the atoms, and another division would give other shares.", "zero_of_the_shifts": "The blank only adds HfO₂ to HfO₂, which should shift nothing, yet its vacuum step lies 0.26 ± 0.05 V from that of the stack with no layer, for an unknown cause. So the zero of these shifts is unsure by about that much, and those from the blank were mostly more negative than the measured ones.", "r2SCAN": {"vacuum_step_hafnia_less_silica_eV": 1.136, "slab_gap_eV": 0.516, "highest_filled_state_shares": {"Si": 0.0, "O": 0.95, "Hf": 0.05, "Hg": 0.0}, "lowest_empty_state_shares": {"Si": 0.05, "O": 0.48, "Hf": 0.0, "Hg": 0.46}, "threshold_shift_V": -2.645, "largest_force_left_eV_per_angstrom": 0.117, "dopants": {"Hg": {"effective_coordination_number": 2.34, "oxygen_bond_angstrom": 2.07, "share_of_its_oxygens_on_Si": 0.54, "share_of_its_oxygens_on_Hf": 0.38}}, "Si_O_Si_bridges": 45, "oxygens_on_one_Si": 6, "O_O_bonds": 0}, "structure_from_the_learned_potentials": {"cell_angstrom": [10.5, 10.5, 29.0], "elements": "Si O O O O O O Si O Si O O Si O Si Si O O O O O O O Si O Si Si Si O Si O O Si O Si O O O Si Si O O O O O O Si Si O O O O O O Si Si O O O O O Si Si O O O O Si O Si O Si O Hf Hf O Hf Hf Hf O O Hf Hf O O Hf Hf O Hf O O O O O O O Hf O Hf Hf O O O Hf O O O O O O Hf O O Hf O O O Hf O O O Hf O O O Hf O Hf O O O O O O O Hf Hf O Hf Hf O O O O Hg O Hg O Hg Hg Hg O O Hg O Hg O O O Hg", "tags": "0001010101010001011001101010100111000001011010011110001100101100101111101222212122212212112121222111122122112211111112222221122111212121122121111111111111111111", "positions_angstrom": [[4.192, 7.309, 6.2], [10.113, 2.678, 6.876], [5.676, 0.878, 5.078], [5.631, 1.76, 12.716], [7.445, 2.252, 6.584], [5.463, 3.952, 11.471], [2.158, 2.069, 6.355], [4.879, 8.495, 12.02], [2.629, 6.923, 5.973], [2.32, 2.761, 12.707], [1.363, 6.406, 8.301], [2.208, 8.005, 10.146], [7.486, 5.762, 8.535], [6.693, 7.176, 8.422], [5.198, 10.013, 5.898], [8.344, 0.322, 9.732], [8.448, 8.192, 6.334], [7.496, 4.987, 9.923], [8.645, 8.063, 12.189], [10.499, 6.681, 5.933], [5.989, 3.708, 5.211], [2.666, 2.432, 11.111], [10.113, 7.723, 9.999], [3.377, 1.341, 7.151], [4.513, 0.694, 10.543], [1.363, 6.176, 6.673], [2.049, 9.076, 11.372], [5.959, 2.256, 5.961], [5.094, 8.249, 10.37], [1.162, 3.162, 7.037], [6.44, 9.789, 6.919], [1.174, 5.735, 10.869], [1.031, 6.954, 9.789], [9.419, 10.243, 10.813], [8.837, 1.728, 7.181], [5.156, 6.067, 5.841], [8.263, 9.516, 8.737], [6.666, 4.734, 7.581], [5.213, 7.354, 9.038], [0.614, 5.326, 12.366], [4.788, 8.552, 5.294], [5.866, 9.756, 12.302], [4.975, 5.814, 9.818], [4.737, 2.256, 7.061], [7.072, 0.812, 10.584], [1.644, 3.34, 8.592], [6.424, 5.077, 5.987], [5.786, 0.678, 11.544], [0.655, 8.773, 12.146], [3.637, 3.537, 13.257], [1.031, 3.766, 12.592], [8.926, 6.031, 7.851], [8.643, 1.626, 8.789], [3.774, 10.405, 6.567], [5.25, 3.333, 13.011], [8.305, 6.564, 12.738], [4.245, 7.67, 7.798], [7.83, 5.786, 5.486], [5.127, 7.387, 13.114], [1.404, 4.589, 6.35], [8.113, 6.665, 14.353], [9.782, 8.733, 11.266], [8.938, 6.659, 6.341], [8.978, 0.225, 6.569], [2.024, 1.532, 13.713], [2.813, 1.052, 8.648], [1.204, 6.181, 13.619], [2.981, 1.086, 10.244], [1.887, 0.041, 10.762], [6.221, 5.213, 10.906], [6.935, 6.114, 12.004], [8.029, 9.513, 7.127], [6.119, 9.635, 18.306], [9.536, 1.522, 23.495], [4.288, 9.356, 22.394], [0.79, 7.916, 23.918], [6.037, 1.52, 23.495], [0.653, 3.236, 18.424], [9.536, 6.772, 23.494], [4.314, 4.359, 20.28], [2.538, 8.239, 22.101], [7.786, 9.358, 22.397], [2.538, 6.768, 23.491], [0.932, 1.637, 19.745], [0.784, 5.476, 23.86], [0.787, 4.105, 22.392], [9.519, 5.78, 19.805], [7.782, 5.478, 23.867], [2.565, 0.432, 19.693], [0.788, 9.615, 20.21], [7.788, 2.67, 23.921], [3.343, 8.992, 12.281], [6.038, 2.991, 22.106], [0.62, 8.118, 16.281], [7.789, 7.92, 23.922], [4.287, 7.917, 23.92], [7.786, 4.108, 22.395], [2.503, 9.583, 18.23], [7.782, 8.342, 18.747], [6.039, 0.517, 19.762], [7.797, 9.629, 20.296], [2.538, 2.988, 22.1], [4.285, 2.667, 23.92], [4.359, 8.32, 18.466], [7.782, 0.229, 23.87], [9.525, 0.269, 21.91], [4.224, 1.644, 20.016], [9.477, 4.451, 18.306], [0.79, 2.667, 23.919], [2.533, 0.264, 21.909], [2.542, 5.747, 19.757], [7.772, 6.905, 20.169], [7.754, 9.878, 14.992], [4.338, 3.111, 18.636], [6.098, 3.921, 14.16], [4.293, 9.593, 20.18], [6.023, 1.903, 18.228], [0.788, 9.355, 22.393], [9.536, 8.243, 22.106], [6.033, 0.268, 21.91], [0.784, 0.226, 23.862], [4.287, 4.106, 22.393], [2.534, 5.514, 21.908], [9.496, 1.94, 18.227], [5.98, 4.39, 18.29], [6.038, 6.769, 23.494], [6.031, 5.517, 21.908], [6.04, 5.758, 19.774], [7.789, 1.62, 20.018], [6.148, 7.158, 18.226], [4.288, 0.226, 23.865], [4.482, 8.416, 16.308], [6.038, 8.242, 22.106], [2.902, 1.771, 17.759], [9.525, 5.518, 21.909], [7.762, 3.102, 18.559], [9.577, 0.55, 19.734], [9.537, 2.993, 22.106], [2.538, 1.519, 23.492], [0.767, 8.302, 18.541], [4.287, 5.475, 23.864], [4.3, 6.871, 19.946], [2.585, 4.276, 18.376], [0.788, 6.888, 20.004], [9.489, 8.989, 15.532], [9.481, 9.661, 18.279], [3.227, 4.42, 9.301], [7.762, 4.365, 20.233], [7.683, 1.284, 15.679], [6.08, 8.348, 14.829], [2.471, 1.659, 15.739], [2.522, 7.115, 18.186], [9.488, 5.51, 12.334], [1.006, 4.933, 15.218], [9.45, 7.189, 18.269], [2.572, 8.254, 15.715], [0.821, 3.384, 16.404], [7.818, 3.132, 16.422], [0.742, 4.381, 20.216], [7.827, 4.834, 15.296]]}, "structure_after_r2SCAN": {"cell_angstrom": [10.5, 10.5, 29.0], "elements": "Si O O O O O O Si O Si O O Si O Si Si O O O O O O O Si O Si Si Si O Si O O Si O Si O O O Si Si O O O O O O Si Si O O O O O O Si Si O O O O O Si Si O O O O Si O Si O Si O Hf Hf O Hf Hf Hf O O Hf Hf O O Hf Hf O Hf O O O O O O O Hf O Hf Hf O O O Hf O O O O O O Hf O O Hf O O O Hf O O O Hf O O O Hf O Hf O O O O O O O Hf Hf O Hf Hf O O O O Hg O Hg O Hg Hg Hg O O Hg O Hg O O O Hg", "tags": "0001010101010001011001101010100111000001011010011110001100101100101111101222212122212212112121222111122122112211111112222221122111212121122121111111111111111111", "positions_angstrom": [[4.192, 7.309, 6.2], [10.113, 2.678, 6.876], [5.676, 0.878, 5.078], [5.583, 1.75, 12.69], [7.445, 2.252, 6.584], [5.375, 3.909, 11.387], [2.158, 2.069, 6.355], [4.855, 8.472, 12.026], [2.629, 6.923, 5.973], [2.277, 2.68, 12.603], [1.363, 6.406, 8.301], [2.22, 7.922, 10.225], [7.486, 5.762, 8.535], [6.693, 7.176, 8.422], [5.198, 10.013, 5.898], [8.324, 0.324, 9.739], [8.448, 8.192, 6.334], [7.47, 4.965, 9.907], [8.614, 7.973, 12.084], [10.499, 6.681, 5.933], [5.989, 3.708, 5.211], [2.666, 2.421, 11.008], [10.136, 7.748, 9.963], [3.377, 1.341, 7.151], [4.496, 0.631, 10.536], [1.363, 6.176, 6.673], [2.032, 9.059, 11.391], [5.959, 2.256, 5.961], [5.084, 8.254, 10.353], [1.162, 3.162, 7.037], [6.44, 9.789, 6.919], [1.105, 5.628, 10.767], [1.025, 6.926, 9.793], [9.383, 10.233, 10.824], [8.837, 1.728, 7.181], [5.156, 6.067, 5.841], [8.263, 9.516, 8.737], [6.666, 4.734, 7.581], [5.213, 7.354, 9.038], [0.574, 5.218, 12.277], [4.788, 8.552, 5.294], [5.865, 9.725, 12.293], [4.957, 5.802, 9.78], [4.737, 2.256, 7.061], [7.044, 0.816, 10.571], [1.644, 3.34, 8.592], [6.424, 5.077, 5.987], [5.764, 0.645, 11.543], [0.623, 8.775, 12.15], [3.56, 3.485, 13.198], [0.964, 3.65, 12.488], [8.926, 6.031, 7.851], [8.643, 1.626, 8.789], [3.774, 10.405, 6.567], [5.178, 3.322, 12.956], [8.292, 6.481, 12.659], [4.245, 7.67, 7.798], [7.83, 5.786, 5.486], [5.052, 7.331, 13.07], [1.404, 4.589, 6.35], [8.145, 6.579, 14.27], [9.763, 8.719, 11.25], [8.938, 6.659, 6.341], [8.978, 0.225, 6.569], [2.056, 1.337, 13.45], [2.813, 1.052, 8.648], [1.226, 6.113, 13.446], [2.974, 1.032, 10.232], [1.855, -0.016, 10.688], [6.175, 5.173, 10.877], [6.886, 6.061, 11.979], [8.029, 9.513, 7.127], [6.377, 9.4, 17.854], [9.794, 1.3, 23.047], [4.546, 9.133, 21.946], [1.047, 7.694, 23.471], [6.295, 1.298, 23.048], [0.891, 2.993, 18.039], [9.794, 6.549, 23.046], [4.582, 4.141, 19.819], [2.796, 8.017, 21.654], [8.044, 9.136, 21.95], [2.795, 6.546, 23.043], [1.182, 1.399, 19.318], [1.042, 5.254, 23.413], [1.045, 3.883, 21.945], [9.766, 5.555, 19.367], [8.04, 5.256, 23.42], [2.823, 0.204, 19.273], [1.027, 9.387, 19.76], [8.046, 2.448, 23.474], [3.338, 9.052, 12.283], [6.295, 2.769, 21.658], [0.874, 7.86, 15.868], [8.046, 7.698, 23.474], [4.544, 7.695, 23.472], [8.044, 3.886, 21.948], [2.747, 9.338, 17.804], [8.035, 8.1, 18.294], [6.294, 0.281, 19.322], [8.066, 9.405, 19.83], [2.795, 2.766, 21.653], [4.543, 2.445, 23.472], [4.595, 8.096, 18.064], [8.04, 0.007, 23.422], [9.783, 0.047, 21.463], [4.482, 1.425, 19.586], [9.724, 4.213, 17.867], [1.047, 2.445, 23.471], [2.79, 0.042, 21.461], [2.798, 5.508, 19.312], [8.017, 6.683, 19.716], [8.09, 9.7, 14.525], [4.606, 2.88, 18.203], [6.031, 4.008, 14.038], [4.553, 9.376, 19.73], [6.282, 1.659, 17.79], [1.046, 9.133, 21.946], [9.794, 8.021, 21.658], [6.29, 0.046, 21.462], [1.042, 0.004, 23.415], [4.545, 3.884, 21.945], [2.792, 5.292, 21.461], [9.742, 1.686, 17.789], [6.245, 4.159, 17.831], [6.295, 6.546, 23.047], [6.289, 5.295, 21.46], [6.294, 5.53, 19.328], [8.042, 1.391, 19.597], [6.394, 6.917, 17.754], [4.545, 0.004, 23.418], [4.68, 8.3, 15.935], [6.296, 8.019, 21.659], [3.178, 1.48, 17.37], [9.783, 5.296, 21.461], [8.016, 2.854, 18.164], [9.824, 0.293, 19.295], [9.795, 2.77, 21.658], [2.795, 1.297, 23.045], [1.024, 8.061, 18.122], [4.545, 5.253, 23.416], [4.552, 6.646, 19.508], [2.838, 4.019, 17.937], [1.044, 6.655, 19.563], [9.789, 8.809, 15.151], [9.742, 9.423, 17.801], [3.215, 4.417, 9.345], [8.012, 4.149, 19.789], [7.998, 1.064, 15.282], [6.388, 8.238, 14.756], [2.636, 1.355, 15.429], [2.776, 6.856, 17.724], [9.449, 5.41, 12.244], [1.184, 4.858, 15.084], [9.703, 6.941, 17.817], [2.813, 8.02, 15.272], [1.077, 3.139, 16.018], [8.054, 2.896, 16.027], [0.995, 4.158, 19.769], [7.895, 4.702, 15.148]]}, "run_times": ["melt and quench of 2 cells with the learned potential PET-MAD, 64 runs (160 atoms): 2,447 to 7,797 s each on 4 vCPUs (AMD EPYC, Intel Xeon).", "r²SCAN relaxation, 121 runs (160 atoms): 114 to 1,939 s each on 16 vCPUs (AMD EPYC, Intel Xeon).", "HSE06 single point, 3 runs (160 atoms): 553 to 1,151 s each on 16 vCPUs (AMD EPYC, Intel Xeon)."]}